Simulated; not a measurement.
{"formula": "HoYN2", "space_group": "R-3m", "property": "refractive index and optical absorption", "method": {"name": "r²SCAN by independent particles, moved to HSE06's gap, without excitons, local fields, phonons or spin–orbit coupling", "program": "our DFT code", "known_error": "We have no test with 4f electrons held in the core, and in our tests on 54 other crystals with direct gaps over 1.2 eV, it missed the refractive index measured below the gap by 3% on average."}, "notes": ["The 4f electrons of Ho are held in the core, so every transition from or to them is missing, and the real crystal can absorb light below these onsets.", "The onsets share the error of HSE06's gap. In our tests on six semiconductors with 4f electrons in the core, HSE06's gap was narrower than the measured one, mostly an edge of absorption, by 0.35 eV on average and by up to 0.6.", "Coordinates of k are in the reciprocal axes of the conventional cell.", "The remaining notes are on the crystal's structure and ground state.", "Ho is calculated as trivalent, with its 4f electrons held in the core, so their moment and levels are left out. Its PAW file is pslibrary's, regenerated with an added f projector that was set by agreement with VASP."], "caution": "The crystal's structure or ground state is in some doubt; see the notes after the results.", "values": {"refractive_index_at_long_wavelengths": 2.94, "electronic_permittivity": 8.66, "refractive_index_at_589_nm": 3.02, "birefringence_at_long_wavelengths": 0.0, "birefringence_at_589_nm": 0.003, "abbe_number": null, "onset_of_direct_absorption_at_1_per_μm_eV": 1.46, "onset_above_band_gap_eV": 0.46, "onset_of_direct_absorption_at_10_per_μm_eV": 1.56, "direct_absorption_at_589_nm_per_μm": 19, "efficiency_of_an_ideal_solar_cell_0.5_μm_thick_by_direct_absorption_percent": 19.4}, "structure": {"cell": {"a": 3.446, "c": 16.885}, "sites": [["Ho", "3a", 0, 0, 0], ["Y", "3b", 0, 0, 0.5], ["N", "6c", 0, 0, 0.2507]], "relaxed_in": "r²SCAN", "starting_structure": "a calculated one from the Alexandria database"}, "ground_state": {"method": "r²SCAN", "program": "our DFT code", "energy_above_hull_meV_per_atom": 2, "magnetic_order_without_4f_moments": "none"}, "notes_on_the_results": {"notes": ["Every transition is moved up by 0.56 eV, which makes the least direct gap 1.46 eV, as in HSE06. The band gap in HSE06 is 1.00 eV, and without phonons nothing is absorbed between the two.", "The transition across r²SCAN's least direct gap, at the zone-boundary point k = (0, 0.5, 1), is allowed: its Kane energy 2|p|²/m is 3.46 eV, as a mean over polarisations. That is summed over the 2 transitions within about 0.03 eV of the lowest.", "Up to 8 eV, the mean ε₂, smoothed by 0.1 eV, has a peak of 5.6 at 1.9 eV.", "Light of 589 nm lies above the direct gap, so the index there is the real part of a complex one, which we haven't tested and which can change fast with the wavelength. The mean index doesn't rise from 656 nm to 486, where it is 3.19 and 2.79, so it has no Abbe number.", "Sunlight (AM1.5G) offers 48.4 mA/cm² above the band gap of 1.00 eV, of which a film 500 nm thick on a mirror, with no reflection at its front, absorbs 30.4 by direct transitions. With only the radiative loss of a perfect absorber with that gap, a film's efficiency would be 19.4%. With so indirect a gap a real film also absorbs with a phonon's help, as silicon does, and could be far more efficient.", "The remaining notes are on the crystal's structure and ground state.", "In r²SCAN, a gap as narrow as this crystal's is often half the real one, or less."]}, "run_times": {"this_property": ["Our DFT code, HSE06 single point (4 atoms, 256 k-points): 20 s on 16 vCPUs (Intel Xeon).", "Our DFT code, r²SCAN single point with independent-particle optics (4 atoms, 500 k-points, 40 bands, k·p interpolation between the k-points): 32 s on 4 vCPUs (Intel Xeon).", "Our DFT code, r²SCAN single point with independent-particle optics (4 atoms, 500 k-points, 1 k-point for the optics, 17 empty bands): 9 s on 4 vCPUs (Intel Xeon).", "Together these used 8.1 vCPU-minutes."]}}